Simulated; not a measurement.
{"formula": "Zn3Ni5Fe16O32", "space_group": "P1", "property": "electric field gradients and quadrupole couplings", "method": {"name": "r²SCAN+U (U = 2.4 eV on Ni and 2.5 eV on Fe)", "program": "our DFT code", "known_error": "In our tests on 74 crystals, none a known magnet or with a U, 83 quadrupole couplings lay typically 10% from the measured ones, but small ones can be far off, and in four salts with nearly degenerate d orbitals Fe's Mössbauer splittings were mostly 1.6 to 3 times too large."}, "notes": ["The gradients are for atoms at rest. Vzz is the tensor's principal value of largest size. A coupling is the size of eQVzz/h, for the isotope's tabulated quadrupole moment Q (Stone, IAEA, INDC(NDS)-0833, 2021). A site's number counts its element's sites in the structure's order.", "The gradients are those of the magnetic state, whose order, uneven filling of the orbitals or slight distortion can give a site a gradient or an asymmetry that the structure's symmetry forbids. Where it makes a site's atoms differ, the largest is given. An NQR line leaves out the hyperfine field of that order, which would split it.", "The remaining notes are on the crystal's structure and ground state.", "In our tests on oxides, the gap in r²SCAN with a U missed measured ones by 0.5 eV on average, and was about as often too wide as too narrow.", "r²SCAN+U can choose the wrong magnetic order, or give one to a crystal that really has none."], "caution": "Some of these results are doubtful; see the notes after them.", "structure": {"cell": {"a": 8.396, "b": 8.388, "c": 8.404, "alpha": 90.12, "beta": 90.35, "gamma": 90.05}, "sites": [["Zn", "1a", -0.0007, -0.0003, 0.001], ["Zn", "1a", 0.2446, 0.2559, 0.7571], ["Zn", "1a", 0.491, 0.0007, 0.5057], ["Ni", "1a", 0.1199, 0.3773, 0.1283], ["Ni", "1a", 0.1225, 0.8774, 0.6311], ["Ni", "1a", 0.3683, 0.8772, 0.8778], ["Ni", "1a", 0.3699, 0.3781, 0.3779], ["Ni", "1a", 0.8717, 0.3768, 0.8799], ["Fe", "1a", 0.1214, 0.6267, 0.8788], ["Fe", "1a", 0.1275, 0.1321, 0.3812], ["Fe", "1a", 0.2453, 0.7566, 0.2539], ["Fe", "1a", 0.3631, 0.1316, 0.1263], ["Fe", "1a", 0.3664, 0.6306, 0.6289], ["Fe", "1a", 0.4928, 0.4981, 0.0021], ["Fe", "1a", 0.617, 0.3746, 0.6289], ["Fe", "1a", 0.6176, 0.6262, 0.3784], ["Fe", "1a", 0.6192, 0.127, 0.877], ["Fe", "1a", 0.619, 0.8775, 0.1283], ["Fe", "1a", 0.7471, 0.252, 0.2544], ["Fe", "1a", 0.7464, 0.7554, 0.7544], ["Fe", "1a", 0.8731, 0.878, 0.3795], ["Fe", "1a", 0.8734, 0.6229, 0.1267], ["Fe", "1a", 0.8769, 0.1283, 0.6367], ["Fe", "1a", 0.9963, 0.498, 0.5044], ["O", "1a", 0.1097, 0.1217, 0.6174], ["O", "1a", 0.1103, 0.3926, 0.8887], ["O", "1a", 0.1119, 0.6269, 0.1248], ["O", "1a", 0.1112, 0.8843, 0.3813], ["O", "1a", 0.1234, 0.3706, 0.3748], ["O", "1a", 0.1264, 0.6272, 0.6345], ["O", "1a", 0.1278, 0.8605, 0.871], ["O", "1a", 0.1291, 0.1337, 0.1418], ["O", "1a", 0.3623, 0.1351, 0.3662], ["O", "1a", 0.3646, 0.8618, 0.6367], ["O", "1a", 0.3646, 0.6278, 0.8717], ["O", "1a", 0.3682, 0.3705, 0.1334], ["O", "1a", 0.3791, 0.6269, 0.3839], ["O", "1a", 0.3807, 0.884, 0.1278], ["O", "1a", 0.3838, 0.1208, 0.8911], ["O", "1a", 0.3841, 0.3913, 0.6203], ["O", "1a", 0.6163, 0.1194, 0.1236], ["O", "1a", 0.6172, 0.6215, 0.6209], ["O", "1a", 0.6195, 0.8832, 0.8884], ["O", "1a", 0.6205, 0.3865, 0.3852], ["O", "1a", 0.6236, 0.3707, 0.8706], ["O", "1a", 0.6254, 0.6315, 0.135], ["O", "1a", 0.6319, 0.1377, 0.6378], ["O", "1a", 0.632, 0.8646, 0.3682], ["O", "1a", 0.858, 0.1331, 0.87], ["O", "1a", 0.8584, 0.8639, 0.1408], ["O", "1a", 0.8612, 0.3706, 0.6307], ["O", "1a", 0.864, 0.6326, 0.3731], ["O", "1a", 0.8704, 0.3871, 0.1277], ["O", "1a", 0.8709, 0.8842, 0.6195], ["O", "1a", 0.8743, 0.626, 0.8876], ["O", "1a", 0.8758, 0.1189, 0.3856]], "relaxed_in": "r²SCAN+U (U = 2.4 eV on Ni and 2.5 eV on Fe)", "starting_structure": "a calculated one from the Open Quantum Materials Database"}, "values": {"sites": {"Zn1": {"Vzz_1e21_V_per_m2": 3.18, "asymmetry": 0.74, "Vzz_axis": "towards a neighbouring O", "isotope": "67Zn", "quadrupole_coupling_size_MHz": 9.37, "highest_NQR_line_MHz": 2.59}, "Zn2": {"Vzz_1e21_V_per_m2": -1.58, "asymmetry": 0.88, "Vzz_axis": "towards a neighbouring O", "isotope": "67Zn", "quadrupole_coupling_size_MHz": 4.66, "highest_NQR_line_MHz": 1.26}, "Zn3": {"Vzz_1e21_V_per_m2": -3.07, "asymmetry": 0.78, "Vzz_axis": "at 20° to its shortest bond (to O)", "isotope": "67Zn", "quadrupole_coupling_size_MHz": 9.06, "highest_NQR_line_MHz": 2.49}, "Ni1": {"Vzz_1e21_V_per_m2": -2.66, "asymmetry": 0.92, "isotope": "61Ni", "quadrupole_coupling_size_MHz": 10.4, "highest_NQR_line_MHz": 5.89}, "Ni2": {"Vzz_1e21_V_per_m2": 1.26, "asymmetry": 0.89, "isotope": "61Ni", "quadrupole_coupling_size_MHz": 4.93, "highest_NQR_line_MHz": 2.77}, "Ni3": {"Vzz_1e21_V_per_m2": 0.92, "asymmetry": 0.24, "isotope": "61Ni", "quadrupole_coupling_size_MHz": 3.61, "highest_NQR_line_MHz": 1.82}, "Ni4": {"Vzz_1e21_V_per_m2": 2.29, "asymmetry": 0.64, "isotope": "61Ni", "quadrupole_coupling_size_MHz": 8.97, "highest_NQR_line_MHz": 4.78}, "Ni5": {"Vzz_1e21_V_per_m2": -2.58, "asymmetry": 0.99, "isotope": "61Ni", "quadrupole_coupling_size_MHz": 10.1, "highest_NQR_line_MHz": 5.81}, "Fe1": {"Vzz_1e21_V_per_m2": -7.59, "asymmetry": 0.04}, "Fe2": {"Vzz_1e21_V_per_m2": -3.04, "asymmetry": 0.38}, "Fe3": {"Vzz_1e21_V_per_m2": -1.59, "asymmetry": 0.36}, "Fe4": {"Vzz_1e21_V_per_m2": -3.25, "asymmetry": 0.38}, "Fe5": {"Vzz_1e21_V_per_m2": -6.17, "asymmetry": 0.09}, "Fe6": {"Vzz_1e21_V_per_m2": -2.58, "asymmetry": 0.92}, "Fe7": {"Vzz_1e21_V_per_m2": -2.7, "asymmetry": 0.59}, "Fe8": {"Vzz_1e21_V_per_m2": -2.2, "asymmetry": 0.39}, "Fe9": {"Vzz_1e21_V_per_m2": -4.07, "asymmetry": 0.33}, "Fe10": {"Vzz_1e21_V_per_m2": 2.43, "asymmetry": 0.47}, "Fe11": {"Vzz_1e21_V_per_m2": -2.08, "asymmetry": 0.44}, "Fe12": {"Vzz_1e21_V_per_m2": -1.75, "asymmetry": 0.91}, "Fe13": {"Vzz_1e21_V_per_m2": 2.01, "asymmetry": 0.05}, "Fe14": {"Vzz_1e21_V_per_m2": -2.76, "asymmetry": 0.04}, "Fe15": {"Vzz_1e21_V_per_m2": -2.87, "asymmetry": 0.64}, "Fe16": {"Vzz_1e21_V_per_m2": 2.63, "asymmetry": 0.61}, "O1": {"Vzz_1e21_V_per_m2": 2.72, "asymmetry": 0.25, "isotope": "17O", "quadrupole_coupling_size_MHz": 1.68, "highest_NQR_line_MHz": 0.498}, "O2": {"Vzz_1e21_V_per_m2": 3.25, "asymmetry": 0.06, "isotope": "17O", "quadrupole_coupling_size_MHz": 2.01, "highest_NQR_line_MHz": 0.603}, "O3": {"Vzz_1e21_V_per_m2": 3.37, "asymmetry": 0.29, "isotope": "17O", "quadrupole_coupling_size_MHz": 2.09, "highest_NQR_line_MHz": 0.616}, "O4": {"Vzz_1e21_V_per_m2": 3.09, "asymmetry": 0.25, "isotope": "17O", "quadrupole_coupling_size_MHz": 1.91, "highest_NQR_line_MHz": 0.567}, "O5": {"Vzz_1e21_V_per_m2": 2.98, "asymmetry": 0.31, "isotope": "17O", "quadrupole_coupling_size_MHz": 1.84, "highest_NQR_line_MHz": 0.543}, "O6": {"Vzz_1e21_V_per_m2": 3.12, "asymmetry": 0.3, "isotope": "17O", "quadrupole_coupling_size_MHz": 1.93, "highest_NQR_line_MHz": 0.57}, "O7": {"Vzz_1e21_V_per_m2": 3.29, "asymmetry": 0.04, "isotope": "17O", "quadrupole_coupling_size_MHz": 2.03, "highest_NQR_line_MHz": 0.61}, "O8": {"Vzz_1e21_V_per_m2": 2.97, "asymmetry": 0.22, "isotope": "17O", "quadrupole_coupling_size_MHz": 1.84, "highest_NQR_line_MHz": 0.546}, "O9": {"Vzz_1e21_V_per_m2": 3.1, "asymmetry": 0.17, "isotope": "17O", "quadrupole_coupling_size_MHz": 1.92, "highest_NQR_line_MHz": 0.573}, "O10": {"Vzz_1e21_V_per_m2": 3.38, "asymmetry": 0.15, "isotope": "17O", "quadrupole_coupling_size_MHz": 2.09, "highest_NQR_line_MHz": 0.625}, "O11": {"Vzz_1e21_V_per_m2": 3.17, "asymmetry": 0.31, "isotope": "17O", "quadrupole_coupling_size_MHz": 1.96, "highest_NQR_line_MHz": 0.577}, "O12": {"Vzz_1e21_V_per_m2": 2.97, "asymmetry": 0.3, "isotope": "17O", "quadrupole_coupling_size_MHz": 1.84, "highest_NQR_line_MHz": 0.542}, "O13": {"Vzz_1e21_V_per_m2": 3.22, "asymmetry": 0.29, "isotope": "17O", "quadrupole_coupling_size_MHz": 2.0, "highest_NQR_line_MHz": 0.589}, "O14": {"Vzz_1e21_V_per_m2": 3.1, "asymmetry": 0.29, "isotope": "17O", "quadrupole_coupling_size_MHz": 1.92, "highest_NQR_line_MHz": 0.567}, "O15": {"Vzz_1e21_V_per_m2": 2.83, "asymmetry": 0.25, "isotope": "17O", "quadrupole_coupling_size_MHz": 1.75, "highest_NQR_line_MHz": 0.519}, "O16": {"Vzz_1e21_V_per_m2": 2.87, "asymmetry": 0.17, "isotope": "17O", "quadrupole_coupling_size_MHz": 1.78, "highest_NQR_line_MHz": 0.53}, "O17": {"Vzz_1e21_V_per_m2": 3.15, "asymmetry": 0.2, "isotope": "17O", "quadrupole_coupling_size_MHz": 1.95, "highest_NQR_line_MHz": 0.58}, "O18": {"Vzz_1e21_V_per_m2": 3.29, "asymmetry": 0.14, "isotope": "17O", "quadrupole_coupling_size_MHz": 2.04, "highest_NQR_line_MHz": 0.609}, "O19": {"Vzz_1e21_V_per_m2": 3.2, "asymmetry": 0.33, "isotope": "17O", "quadrupole_coupling_size_MHz": 1.98, "highest_NQR_line_MHz": 0.582}, "O20": {"Vzz_1e21_V_per_m2": 3.34, "asymmetry": 0.25, "isotope": "17O", "quadrupole_coupling_size_MHz": 2.06, "highest_NQR_line_MHz": 0.612}, "O21": {"Vzz_1e21_V_per_m2": 3.02, "asymmetry": 0.27, "isotope": "17O", "quadrupole_coupling_size_MHz": 1.87, "highest_NQR_line_MHz": 0.553}, "O22": {"Vzz_1e21_V_per_m2": 3.01, "asymmetry": 0.07, "isotope": "17O", "quadrupole_coupling_size_MHz": 1.86, "highest_NQR_line_MHz": 0.559}, "O23": {"Vzz_1e21_V_per_m2": 2.76, "asymmetry": 0.14, "isotope": "17O", "quadrupole_coupling_size_MHz": 1.71, "highest_NQR_line_MHz": 0.51}, "O24": {"Vzz_1e21_V_per_m2": 2.59, "asymmetry": 0.14, "isotope": "17O", "quadrupole_coupling_size_MHz": 1.6, "highest_NQR_line_MHz": 0.478}, "O25": {"Vzz_1e21_V_per_m2": 2.77, "asymmetry": 0.25, "isotope": "17O", "quadrupole_coupling_size_MHz": 1.72, "highest_NQR_line_MHz": 0.509}, "O26": {"Vzz_1e21_V_per_m2": 2.47, "asymmetry": 0.04, "isotope": "17O", "quadrupole_coupling_size_MHz": 1.53, "highest_NQR_line_MHz": 0.458}, "O27": {"Vzz_1e21_V_per_m2": 2.99, "asymmetry": 0.24, "isotope": "17O", "quadrupole_coupling_size_MHz": 1.85, "highest_NQR_line_MHz": 0.549}, "O28": {"Vzz_1e21_V_per_m2": 3.04, "asymmetry": 0.04, "isotope": "17O", "quadrupole_coupling_size_MHz": 1.88, "highest_NQR_line_MHz": 0.564}, "O29": {"Vzz_1e21_V_per_m2": 3.31, "asymmetry": 0.21, "isotope": "17O", "quadrupole_coupling_size_MHz": 2.05, "highest_NQR_line_MHz": 0.609}, "O30": {"Vzz_1e21_V_per_m2": 3.15, "asymmetry": 0.3, "isotope": "17O", "quadrupole_coupling_size_MHz": 1.95, "highest_NQR_line_MHz": 0.574}, "O31": {"Vzz_1e21_V_per_m2": 3.4, "asymmetry": 0.25, "isotope": "17O", "quadrupole_coupling_size_MHz": 2.1, "highest_NQR_line_MHz": 0.623}, "O32": {"Vzz_1e21_V_per_m2": 3.18, "asymmetry": 0.16, "isotope": "17O", "quadrupole_coupling_size_MHz": 1.97, "highest_NQR_line_MHz": 0.587}}}, "ground_state": {"method": "r²SCAN+U", "program": "our DFT code", "energy_above_hull_meV_per_atom": 9, "magnetic_order": "ferrimagnetic"}, "notes_on_the_results": {"notes": ["The gradient at Ni1, Ni2, Ni3, Ni4 and Ni5 is less sure than the known error says. In our repeats of gradients over 0.3 × 10²¹ V/m² that passed our other checks, our DFT code's and VASP's sizes differed by over a quarter at 17 of 48 sites of Ni and 12 of 44 of Ir, against 4% of all others.", "Where the asymmetry is near 1, Vzz's sign and axis say little."]}, "run_times": {"this_property": ["Our DFT code, r²SCAN+U single point with electric field gradients (56 atoms, 90 k-points, spin-polarised): 21 min on 16 vCPUs (Intel Xeon)."]}}